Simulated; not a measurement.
{"formula": "Y3Ag2Al4", "space_group": "C2/m", "property": "optical response and colour of a metal", "method": {"name": "r²SCAN", "program": "dft", "known_error": "In our tests on 21 metals, its reflectance near 633 nm missed the measured one by 4 percentage points in the median, but by 19 to 28 in copper, TiN and AuAl₂, and in an earlier test by 38 in VN."}, "notes": ["The spectrum is that of independent particles, without local fields or spin–orbit coupling. The free electrons' damping isn't calculated, but taken as 0.1 eV. The transitions between bands are smeared by 0.1 eV, and their lifetimes, which would smooth peaks and dips, are left out.", "A reflectance is a flat surface's at normal incidence, and the colour is that of its mirror reflection in daylight. They and ε are means over polarisations. The film is free-standing and has that mean ε, and the sunlight is AM1.5G. The sphere is far smaller than the wavelength, and a value for a range is a mean over photon energy. The dip is the lowest clear local minimum from 390 to 750 nm, and its place is only rough.", "r²SCAN puts the filled d bands of Ag too high, so any transitions from them begin too low, in a true metal by some tenths of an eV.", "The lowest plasmon is taken as the first energy at which ε₁ rises through zero with an ε₂ under 2, or under 5 if that zero is sharp. The strongest peak of energy loss can lie far higher. Over 8 eV ε₁ often grazes zero, so the plasmon can be many eV wide, and another zero could have counted. Its energy hasn't been tested against measurement."], "values": {"unscreened_plasma_energy_of_free_electrons_eV": 3.38, "least_unscreened_plasma_energy_over_polarisations_eV": 2.89, "polarisation_of_plasmon_and_onset": "in the direction in which the crystal conducts best", "lowest_plasmon_eV": 12.96, "interband_onset_eV": null, "reflectance_percent": {"450 nm": 43, "550 nm": 47, "633 nm": 53, "650 nm": 54}, "permittivity_at_633_nm": {"ε1": -3.6, "ε2": 14}, "dip_in_reflectance": {"wavelength_nm": 450, "reflectance_percent": 43}, "interband_ε2": {"0.5 eV": 36, "0.75 eV": 30, "1 eV": 49, "1.25 eV": 34, "1.5 eV": 23, "2 eV": 14, "3 eV": 12, "5 eV": 7.6}, "plasmonic_quality_−ε1/ε2_at_633_nm": 0.26, "colour_CIELAB": {"L*": 75, "a*": 4, "b*": 5, "C*": 6}, "sunlight_absorbed_by_an_opaque_piece_percent": 44, "daylight_through_a_10_nm_film_percent": 36, "width_of_hyperbolic_range_eV": 0.0, "absorption_of_a_small_sphere_in_water_um2_per_um3": {"400 to 700 nm": 19, "700 to 1350 nm": 5.3}, "mean_interband_ε2_from_800_to_2500_nm": 34}, "structure": {"cell": {"a": 10.717, "b": 4.582, "c": 8.639, "beta": 114.11}, "sites": [["Y", "2a", 0, 0, 0], ["Y", "4i", 0.3272, 0, 0.3431], ["Ag", "4i", 0.4003, 0, 0.7316], ["Al", "4i", 0.0299, 0, 0.3663], ["Al", "4i", 0.2628, 0, 0.9266]], "relaxed_in": "r²SCAN", "starting_structure": "a calculated one from the Alexandria database"}, "ground_state": {"method": "r²SCAN", "program": "dft", "energy_above_hull_meV_per_atom": 20, "magnetic_order": "none"}, "notes_on_the_results": {"notes": ["The free electrons' plasma energy is 3.38 eV (3.8 nearly perpendicular to the bc plane, 3.3 at 10° from c and 2.9 along b). The plasmon is given for light polarised in the direction in which the crystal conducts best. That polarisation's ε₁ first rises through zero at 0.70 eV, but with an ε₂ of 24 that is too damped to count as a plasmon. The lowest zero that is sharp, or has little loss, is the plasmon at 12.96 eV.", "Up to 8 eV, the mean ε₂ of the transitions between bands has a local peak of 49 at 1.0 eV. For light polarised in the direction in which the crystal conducts best, the ε₂ of the transitions between bands is already over 1 at 0.3 eV, the lowest energy that is looked at, so no onset is given. A clear window, in which it stays under 1 just above the plasmon, is looked for only where the plasmon lies under 5 eV.", "At 633 nm, by axis, ε is −7.9 + 17i at 54° from c, −1.7 + 15i along b and −1.3 + 11i at 29° from a. Depending on the polarisation, the reflectance runs from 47 to 62%, a contrast of 15 points.", "The absorption of a small sphere of it in water has no strong, clear peak between 0.5 and 5 eV, but rises to 73 μm² per μm³ by 5 eV. The sphere's plasmon needs ε₁ near −3.5 and a small ε₂.", "From 2.05 eV to 3.98 eV, ε₁ is negative for one polarisation and positive for another, and that is the widest of several such stretches. But to count as hyperbolic it has to be larger in size than ε₂ in both, and no such range is 0.05 eV wide. Within that stretch it comes nearest at 2.45 eV, where ε is −4.7 + 11i at 51° from a and 4.7 + 11i at 27° from c."]}, "run_times": {"this_property": ["r²SCAN single point with independent-particle optics (9 atoms, 288 k-points, 114 bands, k·p interpolation between the k-points): 2.3 min on 4 vCPUs (AMD EPYC)."]}}